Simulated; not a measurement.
{"formula": "GaSb", "space_group": "F-43m", "property": "the band gap in the modified Becke–Johnson potential, a semilocal stand-in for a hybrid", "method": {"name": "the mBJ potential, starting from the crystal as relaxed in r²SCAN+rVV10", "program": "VASP 6.6.1", "run_in": "mBJ", "in_general": "Tran and Blaha's potential (2009) is made for gaps. It is self-consistent on the ground state's structure and magnetic order, without spin–orbit coupling. In our tests against measured gaps, it erred by 0.2 eV without bias for 29 common s–p semiconductors, where r²SCAN was 0.55 too low. mBJ averaged 0.7 too low for wide-gap insulators, 0.4 for empty d shells and 1.3 for copper(I). Open d shells can be far off. VASP gives the potential and its levels, and our own scripts find the band edges.", "caveats": ["The authors of mBJ fitted its two parameters to the measured band gaps of 23 solids, and this crystal may have been among them."]}, "values": {"band_gap_in_mBJ_in_eV": 0.93, "excess_of_the_least_direct_gap_over_the_band_gap_in_mBJ_in_eV": 0}, "structure": {"cell": {"a": 6.104}, "sites": [["Ga", "4a", 0, 0, 0], ["Sb", "4c", 0.25, 0.25, 0.25]], "relaxed_in": "r²SCAN+rVV10", "starting_structure": "a calculated one from the Materials Project"}, "notes_on_the_results": {"notes": ["Band gap in mBJ, by VASP, on the structure that r²SCAN+rVV10 gave: 0.93 eV, direct, at Γ.", "The potential's strength c, which follows from the cell's mean of |∇ρ|/ρ, is 1.21. Becke and Johnson's own potential has c = 1.", "Band gap in r²SCAN+rVV10 itself, by our DFT code in the ground state: 0.51 eV, direct, at Γ."]}, "run_times": {"this_calculation": ["VASP, mBJ ground state and band-edge search (2 atoms, 7×7×7 k-mesh): 35 s on 16 vCPUs (AMD EPYC)."]}}